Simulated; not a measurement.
{"formula": "LiIr3O8", "space_group": "P2_1/c", "property": "relaxed structure and formation energy", "method": {"name": "r²SCAN", "program": "our DFT code", "known_error": "On oxides and halides in our tests, it missed measured formation enthalpies by 0.07 eV per atom and volumes by 1% on average. Its competing phases and elements may have used any of our builds. Put on one zero, their energies agreed within 0.13 meV per atom in nine of ten, but about one magnetic run in fifty ended in another state."}, "notes": ["A learned potential took the relaxation's first steps, and DFT finished it. No distortion of lower symmetry was looked for, except any that an order of spins or orbitals brings, so the crystal may be unstable against one.", "The values with spin–orbit coupling rest on a further run, with no atom moved. All the others leave it out. In our tests on six compounds, our DFT code and VASP differed by 0.01 eV per atom on average in the coupling's effect on the formation energy.", "The hull is built from a list of measured and predicted phases of these elements, in the same method. Most of those were relaxed by a learned potential and then loosely by DFT, which in a few left the potential's cell as it was.", "In our tests the cohesive energies of 22 transition metals missed by 0.4 eV per atom on average, and a compound carries its elements' errors in proportion.", "The states at the Fermi level are averaged over about 0.1 eV.", "A label such as Ir1 counts that element's sites, in the structure's order.", "The formation energy is relative to bcc Li, fcc Ir and O₂ molecules.", "Our list of phases has no other structure of this formula, so none was compared."], "values": {"formation_energy_eV_per_atom": -1.024, "energy_above_hull_meV_per_atom": 0, "cohesive_energy_eV_per_atom": 4.83, "band_gap_eV": 0.0, "states_at_fermi_level_per_eV_per_atom": 0.39, "unenhanced_sommerfeld_coefficient_mJ_per_K2_per_mol_of_atoms": 0.92, "density_g_per_cm3": 9.5, "volume_Å3_per_atom": 10.37, "magnetic_order": "none", "formation_energy_with_spin_orbit_eV_per_atom": -1.055, "band_gap_with_spin_orbit_eV": 0.0, "states_at_fermi_level_with_spin_orbit_per_eV_per_atom": 0.34, "dimensions_of_bonding": 3, "is_polar": false, "nearest_neighbours_Å": {"Ir–O": 1.88, "Li–O": 2.0}, "neighbours": {"Li": "6 O (2 at 2.00, 2 at 2.01 and 2 at 2.03 Å) [LiO₆ octahedron, angles 78 to 102°]", "Ir1 and Ir2": "6 O at 1.88 to 2.01 Å [IrO₆ octahedron, angles 76 to 104°]", "O1 and O2": "2 Ir at 1.88 to 1.96 Å and 1 Li at 2.00 to 2.01 Å", "O3": "2 Ir at 1.88 and 1.95 Å and 1 Li at 2.03 Å", "O4": "3 Ir (2 at 1.99 and 1 at 2.01 Å)"}, "shortest_distances_of_other_pairs_Å": {"Li–Ir": 3.04, "Ir–Ir": 3.12}, "lowest_mixture_of_other_formulas": [{"formula": "IrO2", "space_group": "P4_2/mnm", "share_of_atoms": 0.688, "formation_energy_eV_per_atom": -0.949, "structure_is_from": "the Materials Project"}, {"formula": "Li4IrO5", "space_group": "P-1", "share_of_atoms": 0.208, "formation_energy_eV_per_atom": -1.69, "structure_is_by_analogy": true}, {"formula": "O2", "space_group": "C2/m", "share_of_atoms": 0.104, "formation_energy_eV_per_atom": -0.028, "structure_is_from": "the Materials Project"}], "energy_above_that_mixture_meV_per_atom": -16}, "structure": {"cell": {"a": 5.451, "b": 4.483, "c": 10.286, "beta": 98.16}, "sites": [["Li", "2a", 0, 0, 0], ["Ir", "2d", 0.5, 0, 0.5], ["Ir", "4e", 0.2408, 0.0119, 0.7515], ["O", "4e", 0.0174, 0.196, 0.1758], ["O", "4e", 0.2346, 0.684, 0.0826], ["O", "4e", 0.2775, 0.2071, 0.9228], ["O", "4e", 0.4839, 0.7067, 0.8276]], "relaxed_in": "r²SCAN", "before_relaxation": {"source": "a guess, made by putting other elements into another crystal's structure, and relaxing or resizing it with learned potentials", "space_group": "P2_1/c", "cell": {"a": 5.444, "b": 4.542, "c": 10.294, "beta": 97.93}, "sites": [["Li", "2a", 0, 0, 0], ["Ir", "2d", 0.5, 0, 0.5], ["Ir", "4e", 0.2419, 0.0128, 0.7533], ["O", "4e", 0.019, 0.1951, 0.1766], ["O", "4e", 0.2304, 0.6745, 0.0834], ["O", "4e", 0.2829, 0.2051, 0.9233], ["O", "4e", 0.4832, 0.709, 0.8276]]}}, "notes_on_the_results": {"notes": ["Through its 6 O, Li shares edges with 2 Ir, and corners with 8 Ir. Through its 6 O, Ir1 shares edges with 2 Ir, and corners with 4 Li and 4 Ir (Ir–O–Ir 128 to 132°). Through its 6 O, Ir2 shares edges with 1 Li and 1 Ir, and corners with 2 Li and 6 Ir (Ir–O–Ir 128 to 132°).", "The relaxed crystal is itself among the listed phases, one built by analogy with a form of LiSb₃O₈.", "No lower state came from starting with parallel or opposed spins."]}, "run_times": {"relaxation_and_ground_state": ["The learned potential PET-MAD, first guess at the structure, which DFT may not use (24 atoms): 19 s on 4 vCPUs (AMD EPYC).", "Our DFT code, r²SCAN single point, 14 runs: from 7 s (24 atoms, 120 k-points, light settings) to 46 s (24 atoms, 120 k-points, spin-polarised, light settings) on 16 vCPUs, summing to 4.6 min.", "Our DFT code, r²SCAN relaxation (24 atoms, 144 k-points, 6 steps): 15 s on 16 vCPUs (Intel Xeon).", "Our DFT code, r²SCAN single point with band energies (24 atoms, 180 k-points, bands at 271 k-points): 25 s on 16 vCPUs (Intel Xeon).", "Our DFT code, r²SCAN single point with density of states (24 atoms, 105 k-points, 840-point k-mesh for the density of states): 24 s on 16 vCPUs (Intel Xeon).", "Our DFT code, r²SCAN+SOC single point with density of states (24 atoms, 105 k-points, 840-point k-mesh for the density of states): 85 s on 16 vCPUs (Intel Xeon).", "Together these used 1.9 vCPU-hours."]}}